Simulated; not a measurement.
{"formula": "CuScOSe", "space_group": "P4/nmm", "property": "Seebeck coefficient against doping and temperature", "of": {"carriers": "electrons"}, "method": {"name": "Boltzmann equation at a constant relaxation time, on r²SCAN's bands with spin–orbit coupling", "program": "The DFT code and BoltzTraP2 26.3.1", "known_error": "In our only tests with gaps over 1 eV in r²SCAN, on three oxides and TiCoSb, whose gaps reach 2.2 eV, it fell short of all 14 measured coefficients, typically by a third. Our checks add no k-points between the lines that a note describes, so a value can occasionally be off by several times what they show, above all where many bands cross near an edge, as in a supercell."}, "notes": ["Each mass is that of one parabolic band with as many electrons and the same conductivity or Seebeck coefficient.", "The values without an axis are for grains of all orientations side by side.", "While one sign of carrier conducts, the coefficient depends on how the relaxation time changes with energy, and not on its length. The second set of values has scattering in proportion to the density of states, which in doped crystals missed measurements by more, nearly always falling short, and sometimes had the wrong sign.", "Doping only moves the Fermi level in the static crystal's bands, which is crude at 10²¹ per cm³. Phonon drag and polarons are left out, and whether the crystal can be so doped or so heated isn't calculated.", "The remaining notes are on the crystal's structure and ground state.", "r²SCAN puts Cu's and Ag's filled d levels too high, so such a compound's gap is typically 0.6 to 1.1 eV too narrow, and can close."], "caution": "Some of these results are doubtful; see the notes after them.", "structure": {"origin_choice": 2, "cell": {"a": 3.68, "c": 8.712}, "sites": [["Cu", "2a", 0.75, 0.25, 0], ["Sc", "2c", 0.25, 0.25, 0.3852], ["O", "2b", 0.75, 0.25, 0.5], ["Se", "2c", 0.25, 0.25, 0.8054]], "relaxed_in": "r²SCAN", "starting_structure": "a calculated one from the Open Quantum Materials Database"}, "values": {"net_doping_per_cm3": [1e+18, 1e+19, 1e+20, 1e+21], "seebeck_coefficient_microvolt_per_K": {"300 K": [-708, -510, -312, -124], "600 K": [-773, -575, -376, -180], "900 K": [-790, -609, -410, -213]}, "seebeck_coefficient_with_scattering_by_density_of_states_microvolt_per_K": {"300 K": [-685, -486, -289, -109], "600 K": [-755, -557, -359, -166], "900 K": [-756, -591, -393, -196]}, "seebeck_coefficient_by_axis_microvolt_per_K": {"a": {"300 K": [-699, -501, -304, -124], "600 K": [-779, -581, -383, -192], "900 K": [-793, -623, -425, -230]}, "c": {"300 K": [-718, -520, -321, -124], "600 K": [-766, -568, -369, -168], "900 K": [-787, -591, -393, -191]}}, "conductivity_over_relaxation_time_1e18_per_ohm_m_s": {"300 K": [0.02, 0.2, 2.0, 20], "600 K": [0.019, 0.19, 1.9, 18], "900 K": [0.018, 0.18, 1.8, 17]}, "conductivity_over_relaxation_time_by_axis_1e18_per_ohm_m_s": {"a": {"300 K": [0.016, 0.16, 1.6, 14], "600 K": [0.015, 0.15, 1.5, 14], "900 K": [0.015, 0.14, 1.4, 14]}, "c": {"300 K": [0.029, 0.29, 2.9, 31], "600 K": [0.028, 0.28, 2.8, 27], "900 K": [0.024, 0.24, 2.4, 23]}}, "undoped_seebeck_coefficient_microvolt_per_K": {"900 K": 143}, "undoped_seebeck_coefficient_with_scattering_by_density_of_states_microvolt_per_K": {"900 K": 423}, "undoped_seebeck_coefficient_by_axis_microvolt_per_K": {"a": {"900 K": 391}, "c": {"900 K": -678}}, "undoped_conductivity_over_relaxation_time_1e18_per_ohm_m_s": {"900 K": 0.0033}, "undoped_conductivity_over_relaxation_time_by_axis_1e18_per_ohm_m_s": {"a": {"900 K": 0.0038}, "c": {"900 K": 0.0023}}, "undoped_carriers_of_each_sign_per_cm3": {"900 K": 7.7e+16}, "fermi_level_above_the_conduction_band_bottom_eV": {"300 K": [-0.15, -0.09, -0.03, 0.05], "600 K": [-0.35, -0.24, -0.11, 0.03], "900 K": [-0.57, -0.39, -0.21, -0.01]}, "conductivity_mass_in_electron_masses": {"300 K": [1.4, 1.4, 1.4, 1.4], "600 K": [1.5, 1.5, 1.5, 1.5], "900 K": [1.6, 1.6, 1.6, 1.7]}, "seebeck_mass_in_electron_masses": {"300 K": [5.3, 5.3, 5.2, 4.7], "600 K": [4.4, 4.4, 4.3, 4.0], "900 K": [3.8, 3.8, 3.8, 3.6]}, "highest_power_factor_over_relaxation_time_1e10_W_per_m_K2_s": {"300 K": 32, "600 K": 60, "900 K": 77}, "doping_at_that_power_factor_per_cm3": {"300 K": 6e+20, "600 K": 1e+21, "900 K": 1e+21}, "seebeck_coefficient_at_that_power_factor_microvolt_per_K": {"300 K": -160, "600 K": -180, "900 K": -213}, "gap_of_these_bands_eV": 1.45}, "ground_state": {"method": "r²SCAN", "program": "dft", "energy_above_hull_meV_per_atom": 61, "magnetic_order": "none"}, "notes_on_the_results": {"notes": ["The undoped crystal's own electrons and holes change the coefficient by 10 μV/K or more up to 10¹⁸ per cm³ at 900 K, and the second set's often at heavier doping and lower temperature too. Those values hang on the gap, and on giving electrons and holes the same relaxation time. r²SCAN usually makes a gap too narrow. HSE06 gives these bands a gap of 2.19 eV.", "The bands have a gap of 1.45 eV, against a gap of 1.51 eV without spin–orbit coupling.", "Within 0.3 eV of their bottom, the conduction bands have minima at a point near k = (0.4, 0.4, 0.08) (one valley), at a point near k = (0.5, 0.35, 0) (4 valleys, 0.03 eV higher) and at Γ (one valley, 0.25 eV higher). Here k is in the reciprocal axes of the conventional cell. Valleys with a barrier of under 15 meV between them count as one. Where two bands cross, the interpolation can make the crossing look like a valley.", "The sums count the calculated bands' states within 1.2 eV of the band edges, with BoltzTraP2's limit on the Fermi function's argument (fd._FD_XMAX) set to 60. For the second set, our script finds the mean squared velocity at each energy in bins of 0.005 meV, on up to eight randomly shifted k-meshes.", "BoltzTraP2 interpolated the bands from 795 k-points that symmetry leaves distinct, and misses further points near the edges by about 1 meV. The crystal's lattice planes lie up to 8.7 Å apart, so each k-point near a band edge was put on a line of 12 across the zone, at right angles to those planes. As a check, the sums were repeated with lines of half as many, and with a Fourier series that is smoother from one line to the next, each time with other random shifts. That changes the given tables of Seebeck coefficients and conductivities by 2% or less, with a coefficient's size taken as at least 86 μV/K and at most 500.", "The undoped values hang on the gap, and the coefficient above all on the assumption that electrons and holes have the same relaxation time. At 900 K they hold only for a perfect crystal, since a real one's defects can outnumber so few carriers. At 300 and 600 K so few carriers cross the gap that they aren't given.", "The highest power factor is sought among the dopings of 10¹⁷ to 10²¹ per cm³ that give the coefficient the carriers' own sign, and leave the Fermi level within 0.5 eV of the gap. At 600 and 900 K it is still rising at one of those limits."]}, "run_times": {"this_property": ["r²SCAN+SOC single point with band energies, 3 runs (8 atoms, 72 k-points): from 9 s (bands at 40 k-points) to 19 s (bands at 211 k-points) on 16 vCPUs (Intel Xeon), summing to 43 s.", "r²SCAN+SOC single point with band energies, 2 runs (8 atoms, 72 k-points): 60 s (bands at 214 k-points) and 1.9 min (bands at 215 k-points) on 4 vCPUs (Intel Xeon).", "BoltzTraP2, band interpolation and Boltzmann transport, 3 runs (8 atoms, 10 bands): from 26 s to 27 s (both of those: 795 irreducible k-points) on 4 vCPUs (AMD EPYC), summing to 79 s.", "BoltzTraP2, band interpolation and search for valleys (8 atoms, 10 bands, 372 irreducible k-points): 3 s on 4 vCPUs (Intel Xeon).", "Together these used 28 vCPU-minutes."]}}